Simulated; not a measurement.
{"formula": "Mg6Sb2N", "space_group": "Fm-3m", "property": "Mössbauer parameters", "of": {"nucleus": "121Sb"}, "method": {"name": "r²SCAN", "program": "dft", "known_error": "In our tests its isomer shifts missed 16 measured ones by 0.5 mm/s on average, and its quadrupole couplings missed 83 measured ones of various elements, three of them Sb's, by 10% in the median."}, "notes": ["The parameters are for atoms at rest. Velocities are for the γ ray of 37.13 keV.", "The isomer shift is against InSb, from the density at the nucleus by a straight line that is fitted to the measured shifts of 16 sites. In our tests that line put InSb itself at +0.47 mm/s, and not at zero. How well it ranks similar crystals hasn't been tested.", "The values leave out spin–orbit coupling."], "structure": {"cell": {"a": 8.866}, "sites": [["Mg", "24e", 0.2432, 0, 0], ["Sb", "8c", 0.25, 0.25, 0.25], ["N", "4a", 0, 0, 0]], "relaxed_in": "r²SCAN", "starting_structure": "a calculated one from the Alexandria database"}, "values": {"sites": {"Sb": {"isomer_shift_mm_per_s": 0.38, "quadrupole_coupling_mm_per_s": 0}}}, "ground_state": {"method": "r²SCAN", "program": "dft", "energy_above_hull_meV_per_atom": 112, "magnetic_order": "none"}, "notes_on_the_results": {"notes": ["By Löwdin's projections, Sb's valence shell holds 1.86 s and 4.87 p electrons. These counts move charge from anions to cations, so they compare only between sites with like neighbours, and to about 0.03 electron. In a few test crystals an s electron was worth about −19 mm/s of shift, and a p electron +1."]}, "run_times": {"this_property": ["r²SCAN single point with electric field gradients, 2 runs (9 atoms): 6 s (10×10×10 k-mesh) and 8 s (13×13×13 k-mesh) on 4 vCPUs (AMD EPYC).", "r²SCAN single point (9 atoms, 8×8×8 k-mesh): 4 s on 4 vCPUs (AMD EPYC).", "Together these used 72 vCPU-seconds."]}}